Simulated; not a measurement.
{"formula": "KNBr", "space_group": "C2/m", "property": "spin–orbit splittings at the band edges", "method": {"name": "r²SCAN with spin–orbit coupling", "program": "dft", "known_error": "In our tests on 11 semiconductors with no atom heavier than tellurium, r²SCAN's split-off energies were typically 5% under the measured ones (in Carrier and Wei, arXiv:cond-mat/0403409), while its gaps are usually too narrow, and its spin splittings have had only one test against measurement (Sakano et al., arXiv:1205.3005)."}, "notes": ["The bands, and so the gap, were made self-consistent with spin–orbit coupling, with no atom moved.", "The crystal has an inversion, which with time reversal keeps every level twofold, so no band's spins are split.", "Coordinates of k are in the reciprocal axes of the conventional cell.", "The remaining notes are on the crystal's structure and ground state.", "The gap in r²SCAN+rVV10 is typically 20 to 30% too narrow, by our tests."], "values": {"r²SCAN_gap_without_the_coupling_eV": 4.26, "r²SCAN_gap_with_the_coupling_eV": 4.15, "valence_top_at": "Γ", "conduction_bottom_at": "near k = (0, 0.67, 0)", "valence_spin_splitting_meV": 0, "valence_spin_splitting_coefficient_α_eV_Å": 0, "conduction_spin_splitting_meV": 0, "conduction_spin_splitting_coefficient_α_eV_Å": 0}, "structure": {"cell": {"a": 9.584, "b": 5.893, "c": 6.536, "beta": 91.12}, "sites": [["K", "4i", 0.1741, 0, 0.251], ["N", "4i", 0.4531, 0, 0.4508], ["Br", "4i", 0.1685, 0, 0.7573]], "relaxed_in": "r²SCAN+rVV10", "starting_structure": "a calculated one from the Open Quantum Materials Database"}, "ground_state": {"method": "r²SCAN+rVV10", "program": "dft", "energy_above_hull_meV_per_atom": 53, "magnetic_order": "none"}, "notes_on_the_results": {"notes": ["Without the coupling, the valence edge at Γ has three levels within 203 meV. With it, the second pair of levels there lies 154 meV lower than the first, and the third 494 meV lower. The closest fit to one threefold level has a split-off energy of 389 meV. That doesn't count as a value, since without the coupling another level lies 372 meV lower, and the coupling here may be strong enough to mingle the two.", "Without the coupling, the conduction edge isn't a threefold level that lies clear of the other bands, so it gets no split-off energy."]}, "run_times": {"this_property": ["r²SCAN single point, 2 runs (6 atoms): 5 s (48 k-points) and 13 s (240 k-points) on 4 vCPUs (Intel Xeon).", "r²SCAN single point with band energies, 3 runs (6 atoms, 48 k-points): from 8 s (bands at 29 k-points) to 14 s (bands at 107 k-points) on 4 vCPUs (Intel Xeon), summing to 31 s.", "r²SCAN+SOC single point with band energies (6 atoms, 48 k-points, with a search for the band edges over many further k-points): 7 s on 16 vCPUs (Intel Xeon).", "Together these used 5.1 vCPU-minutes."]}}